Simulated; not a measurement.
{"formula": "Mg5PdPb", "space_group": "P4/mmm", "property": "plasma frequency and Fermi velocity", "method": {"name": "r²SCAN", "program": "The DFT code and BoltzTraP2 26.3.1", "known_error": "In our tests on 28 metals, its plasma frequencies missed the measured ones by 13% in the median and were mostly too high, most of all in the magnets Fe and FeSn, at 1.7 and 2.6 times the measured."}, "notes": ["BoltzTraP2 interpolated the bands from 144 irreducible k-points. The sums over the Fermi surface are at 300 K, without spin–orbit coupling. The plasma frequency is Drude's, unscreened. All electrons are taken to have one mean free path λ, which isn't calculated. Correlations that make electrons heavier are left out."], "values": {"plasma_frequency_eV": 4.96, "rms_fermi_velocity_1e5_m_per_s": 9.02, "resistivity_times_mean_free_path_1e-16_ohm_m2": 18.9, "lowest_plasma_frequency_eV": 4.65, "highest_plasma_frequency_eV": 5.11, "resistivity_times_mean_free_path_along_best_axis_1e-16_ohm_m2": 17.7, "resistivity_times_mean_free_path_along_worst_axis_1e-16_ohm_m2": 21.9}, "structure": {"cell": {"a": 4.576, "c": 7.229}, "sites": [["Mg", "1a", 0, 0, 0], ["Mg", "4i", 0, 0.5, 0.2995], ["Pd", "1b", 0, 0, 0.5], ["Pb", "1c", 0.5, 0.5, 0]], "relaxed_in": "r²SCAN", "starting_structure": "a calculated one from the Alexandria database"}, "ground_state": {"method": "r²SCAN", "program": "dft", "energy_above_hull_meV_per_atom": 8, "magnetic_order": "none"}, "notes_on_the_results": {"notes": ["The plasma frequency is 5.11 eV in the ab plane and 4.65 along c, with a root mean square of 4.96. On their own k-mesh, these sums have 0.25 states per eV and atom at the Fermi level.", "The resistivity times λ is 17.7 × 10⁻¹⁶ Ω m² in the ab plane and 21.9 along c, with a harmonic mean of 18.9."]}, "run_times": {"this_property": ["r²SCAN single point with band energies, 2 runs (7 atoms, 294 k-points): 12 s (bands at 60 k-points) and 20 s (bands at 144 k-points) on 4 vCPUs (Intel Xeon).", "r²SCAN single point with band energies (7 atoms, 294 k-points, bands at 320 k-points): 13 s on 16 vCPUs (Intel Xeon).", "BoltzTraP2, band interpolation and Boltzmann transport, 2 runs (7 atoms): 11 s (4 bands, 60 irreducible k-points) and 12 s (5 bands, 144 irreducible k-points) on 4 vCPUs (Intel Xeon).", "Together these used 7.1 vCPU-minutes."]}}